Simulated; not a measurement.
{"formula": "LaCo2Ge2", "space_group": "I4/mmm", "property": "Bader charges", "method": {"name": "r²SCAN, with Bader's analysis of the density", "program": "our DFT code", "known_error": "In our tests on over 100 crystals, our DFT code's and VASP's mean charges of an element differed by 0.01 e in the median, and by about 0.3 e at most, in perchlorates, where our DFT code's match a calculation with all the electrons."}, "notes": ["A Bader charge is not an oxidation state: in a salt it's usually smaller, and in an alloy it also counts how the atoms share the space.", "Our own script averages the atoms' charges, and gives any maximum of the density on a bond between two like atoms of a non-metal or metalloid to those atoms.", "Electrons between the atoms, as in an electride, count as an atom's unless the density has a maximum there.", "The remaining notes are on the crystal's structure and ground state.", "r²SCAN can give a metal moments that are too large, or that the real one lacks, and can choose the wrong order."], "caution": "The crystal's structure or ground state is in some doubt; see the notes after the results.", "values": {"mean_charges_e": {"La": 1.54, "Co": -0.22, "Ge": -0.55}, "mean_basin_volumes_Å3": {"La": 20.9, "Co": 14.0, "Ge": 18.8}}, "structure": {"cell": {"a": 4.141, "c": 10.112}, "sites": [["La", "2a", 0, 0, 0], ["Co", "4d", 0, 0.5, 0.25], ["Ge", "4e", 0, 0, 0.3621]], "relaxed_in": "r²SCAN", "starting_structure": "a calculated one from the Materials Project"}, "ground_state": {"method": "r²SCAN", "program": "our DFT code", "energy_above_hull_meV_per_atom": 0, "magnetic_order": "antiferromagnetic"}, "notes_on_the_results": {"notes": ["The remaining notes are on the crystal's structure and ground state.", "In its magnetic order, a distortion strains the crystal by up to 1.2%, which is averaged out in the structure that is given."]}, "run_times": {"this_property": ["Our DFT code, r²SCAN single point with Bader charges (10 atoms, 576 k-points, spin-polarised): 23 s on 16 vCPUs (AMD EPYC)."]}}